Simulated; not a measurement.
{"material": "amorphous SiO₂/largely crystalline HfO₂ with an oxide layer of 75% Ga and 25% Ti", "family": "dipole layers between amorphous silica and largely crystalline hafnia", "design": {"dopant": "Ga", "codopant": "Ti", "share": 25}, "added_cations_1e14_per_cm2": {"Ga": 5.44, "Ti": 1.81}, "method": "Learned potentials made this structure. NEP89 quenched the two films, and PET-MAD relaxed them, and then, with every mass set to 25 u, melted the middle of the stack at 5000 K, held it at 3200 K for 4.5 ps, cooled it to 1400 K in 9 ps and then to 100 K, and relaxed it. r²SCAN at 500 eV (PAW, Γ point, dipole correction) then relaxed it for up to 12 steps, towards 0.12 eV/Å. Atoms tagged 0 stayed where the potentials put them, and those tagged 2 moved as one body. The undoped stacks' and crystalline oxides' values were calculated beforehand in the DFT code, with the same PAW files. A threshold shift is the vacuum step of a blank, which is the same stack with a layer of HfO₂, less this stack's.", "check_against_measurements": "This method missed its check: for six elements, differences between mean shifts were 0.32 V off, where 0.25 was allowed and predicting no change gives 0.44. That supports a large change's direction, and not its size. The other quantities are unchecked. No measured shift was compared for Ga. Measured with Ti alone, in other stacks: about +0.25 V for 1 nm of its oxide (Maeng et al., Applied Physics Letters 96, 082905, 2010).", "limits": "There is no silicon channel, gate metal or fixed charge, and the layer was put at the interface by hand. The potentials have no explicit long-range electrostatics. PET-MAD's energies favour large dipoles more than r²SCAN's do, so it probably exaggerates differences between layers. The slab's free faces can set its gap. The melt's height is fixed by an assumed volume for each oxide, which the added thickness mostly repeats.", "note": "This is one small glass. Its step scatters from glass to glass by 0.6 to 1.2 V, depending on the layer, so only the mean of many is a prediction. A state's shares are as the DFT code divides it among the atoms, and another division would give other shares.", "zero_of_the_shifts": "The blank only adds HfO₂ to HfO₂, which should shift nothing, yet its vacuum step lies 0.26 ± 0.05 V from that of the stack with no layer, for an unknown cause. So the zero of these shifts is unsure by about that much, and those from the blank were mostly more negative than the measured ones.", "threshold_shift_of_all_cells_V": {"mean": 0.077, "standard_error": 0.066, "cells": 128, "mean_from_the_stack_with_no_layer": 0.342}, "r2SCAN": {"vacuum_step_hafnia_less_silica_eV": -0.633, "slab_gap_eV": 3.002, "highest_filled_state_shares": {"Si": 0.0, "O": 0.96, "Hf": 0.04, "Ga": 0.0, "Ti": 0.0}, "lowest_empty_state_shares": {"Si": 0.0, "O": 0.2, "Hf": 0.03, "Ga": 0.02, "Ti": 0.75}, "threshold_shift_V": -1.45, "largest_force_left_eV_per_angstrom": 0.101, "dopants": {"Ga": {"effective_coordination_number": 3.82, "oxygen_bond_angstrom": 1.854, "share_of_its_oxygens_on_Si": 0.61, "share_of_its_oxygens_on_Hf": 0.48}, "Ti": {"effective_coordination_number": 4.79, "oxygen_bond_angstrom": 1.911, "share_of_its_oxygens_on_Si": 0.1, "share_of_its_oxygens_on_Hf": 1.0}}, "Si_O_Si_bridges": 41, "oxygens_on_one_Si": 14, "O_O_bonds": 0}, "structure_from_the_learned_potentials": {"cell_angstrom": [10.5, 10.5, 29.0], "elements": "Si Si Si O O Si O Si O O O O O Si O Si O Si O O O Si O O Si O O O O O Si Si Si O Si Si O Si O O O O Si O Si O O O O O Si Si O O O Si Si O O O Si O O Si O O O O O O O O Hf O O O Hf O O O O O O O O O O O Hf Hf O O O O Hf O Hf Hf Hf Hf Hf O O O O Hf O Hf O Hf Hf O O O O Hf O O Hf O Hf Hf Hf O O Hf Hf O Hf Hf O O O O Hf O O O O O O O O O O O Ga Ti O Ga Ga O O Ti O O Ga O O O O Ga O Ga O", "tags": "100000100111101010100010000011111100110000011010001111111110111101101000122212212212222111111221112121211212122211211122211221112212212111221221111111111111111111111", "positions_angstrom": [[5.701, 3.524, 11.45], [4.351, 6.326, 8.984], [2.448, 8.462, 8.136], [2.838, 4.144, 6.296], [7.627, 9.33, 5.438], [5.653, 1.527, 7.885], [5.127, 0.722, 9.182], [7.677, 0.293, 6.132], [6.146, 0.677, 6.566], [9.594, 3.955, 10.139], [0.321, 9.831, 14.635], [3.739, 6.553, 10.498], [1.096, 5.228, 17.626], [7.079, 5.138, 6.238], [8.063, 10.493, 11.553], [1.261, 4.443, 6.545], [1.68, 3.732, 10.588], [0.442, 7.311, 6.486], [3.85, 9.509, 11.007], [1.574, 8.473, 6.752], [0.241, 3.421, 5.744], [9.214, 2.897, 6.061], [1.835, 8.471, 12.756], [8.537, 1.519, 5.402], [8.112, 7.9, 6.068], [5.745, 7.101, 8.826], [7.882, 7.853, 7.689], [10.353, 6.924, 7.937], [0.439, 6.123, 10.278], [0.095, 10.25, 11.892], [10.437, 7.469, 9.475], [9.434, 10.247, 10.716], [0.34, 9.191, 13.106], [9.689, 8.003, 13.002], [7.291, 6.694, 8.678], [4.309, 4.074, 6.974], [0.178, 3.411, 13.142], [6.039, 0.904, 14.909], [3.362, 9.729, 8.484], [4.557, 2.524, 7.286], [8.149, 4.062, 5.676], [8.451, 0.153, 7.55], [8.473, 1.536, 8.418], [9.619, 8.804, 9.972], [3.789, 0.085, 9.816], [7.405, 5.312, 7.83], [1.504, 8.275, 9.521], [3.285, 7.091, 8.05], [7.002, 2.208, 8.488], [9.685, 7.836, 5.634], [7.398, 1.304, 12.226], [9.161, 3.742, 13.456], [8.322, 6.639, 9.929], [4.299, 3.475, 10.664], [8.883, 5.348, 12.768], [8.816, 6.806, 13.721], [4.128, 3.037, 13.862], [9.362, 1.024, 9.713], [5.219, 1.06, 17.624], [4.376, 4.826, 8.409], [2.893, 2.786, 11.03], [7.285, 7.126, 14.031], [2.92, 2.729, 12.725], [0.548, 4.534, 9.738], [0.984, 4.418, 8.165], [2.826, 1.321, 10.332], [6.34, 2.039, 11.269], [9.368, 2.627, 7.658], [8.32, 2.564, 12.736], [7.318, 6.586, 5.504], [1.026, 5.926, 5.908], [5.529, 4.662, 6.048], [0.7, 9.86, 19.305], [3.777, 6.269, 21.776], [6.264, 1.023, 23.535], [3.777, 9.769, 21.778], [2.334, 2.761, 19.863], [6.306, 6.27, 21.578], [1.059, 6.265, 21.599], [1.099, 2.883, 18.332], [6.263, 4.521, 23.532], [3.465, 1.015, 23.596], [9.759, 1.428, 16.902], [8.704, 8.017, 23.598], [1.019, 4.516, 23.555], [6.264, 8.026, 23.528], [9.033, 2.762, 21.784], [3.862, 9.494, 17.847], [5.351, 9.731, 19.312], [6.195, 8.109, 15.457], [5.657, 9.982, 15.51], [10.093, 4.487, 19.94], [2.143, 5.842, 13.1], [6.306, 9.776, 21.574], [2.316, 6.266, 23.179], [0.046, 8.057, 19.991], [0.725, 6.221, 19.396], [10.185, 8.373, 16.429], [10.151, 1.014, 22.079], [5.793, 2.724, 18.851], [7.557, 9.767, 23.163], [4.832, 7.866, 19.94], [1.06, 9.767, 21.598], [2.343, 1.634, 16.258], [0.885, 4.244, 15.525], [2.315, 2.765, 23.178], [4.714, 1.813, 14.726], [10.148, 4.514, 22.081], [7.085, 9.636, 18.631], [7.557, 6.267, 23.166], [2.316, 9.766, 23.179], [9.033, 9.765, 21.782], [9.62, 9.56, 18.028], [10.236, 1.036, 19.914], [6.308, 2.765, 21.576], [9.644, 2.769, 18.888], [1.344, 9.723, 17.213], [4.987, 1.096, 20.028], [7.556, 2.764, 23.165], [3.464, 8.016, 23.595], [4.895, 4.519, 22.059], [3.364, 7.715, 16.938], [4.014, 6.041, 19.382], [1.061, 2.761, 21.596], [3.779, 2.768, 21.78], [8.07, 0.144, 17.301], [2.474, 3.944, 16.882], [2.385, 7.338, 18.802], [4.894, 8.02, 22.057], [4.896, 1.019, 22.059], [2.429, 4.82, 19.868], [1.02, 8.018, 23.556], [8.703, 4.514, 23.596], [8.638, 4.042, 14.951], [10.149, 8.017, 22.081], [5.098, 4.429, 19.882], [2.385, 0.722, 19.276], [8.198, 8.995, 15.989], [1.02, 1.018, 23.556], [8.706, 1.013, 23.597], [9.93, 6.836, 17.653], [9.034, 6.266, 21.786], [3.463, 4.518, 23.594], [7.268, 1.535, 15.795], [5.348, 3.72, 13.054], [6.156, 3.768, 17.211], [2.806, 8.011, 11.081], [10.116, 5.257, 16.474], [9.023, 4.104, 17.42], [8.387, 5.064, 10.86], [0.762, 0.694, 16.162], [5.436, 7.512, 17.123], [4.133, 7.695, 14.908], [3.4, 0.828, 17.632], [6.64, 4.689, 10.932], [9.641, 6.608, 15.122], [7.648, 3.313, 16.351], [3.648, 5.6, 17.392], [3.287, 3.954, 14.894], [3.643, 2.825, 18.263], [7.751, 1.982, 18.61], [1.625, 4.284, 13.785], [6.637, 0.632, 13.453], [2.509, 7.245, 14.13], [1.639, 7.512, 15.766]]}, "structure_after_r2SCAN": {"cell_angstrom": [10.5, 10.5, 29.0], "elements": "Si Si Si O O Si O Si O O O O O Si O Si O Si O O O Si O O Si O O O O O Si Si Si O Si Si O Si O O O O Si O Si O O O O O Si Si O O O Si Si O O O Si O O Si O O O O O O O O Hf O O O Hf O O O O O O O O O O O Hf Hf O O O O Hf O Hf Hf Hf Hf Hf O O O O Hf O Hf O Hf Hf O O O O Hf O O Hf O Hf Hf Hf O O Hf Hf O Hf Hf O O O O Hf O O O O O O O O O O O Ga Ti O Ga Ga O O Ti O O Ga O O O O Ga O Ga O", "tags": "100000100111101010100010000011111100110000011010001111111110111101101000122212212212222111111221112121211212122211211122211221112212212111221221111111111111111111111", "positions_angstrom": [[5.576, 3.312, 11.445], [4.351, 6.326, 8.984], [2.448, 8.462, 8.136], [2.838, 4.144, 6.296], [7.627, 9.33, 5.438], [5.653, 1.527, 7.885], [5.129, 0.687, 9.148], [7.677, 0.293, 6.132], [6.146, 0.677, 6.566], [9.538, 3.889, 10.007], [0.227, 9.324, 14.574], [3.756, 6.537, 10.502], [0.993, 4.557, 17.444], [7.079, 5.138, 6.238], [7.854, 10.25, 11.214], [1.261, 4.443, 6.545], [1.584, 3.627, 10.568], [0.442, 7.311, 6.486], [3.843, 9.504, 11.016], [1.574, 8.473, 6.752], [0.241, 3.421, 5.744], [9.214, 2.897, 6.061], [1.73, 8.122, 12.648], [8.537, 1.519, 5.402], [8.112, 7.9, 6.068], [5.745, 7.101, 8.826], [7.882, 7.853, 7.689], [10.353, 6.924, 7.937], [0.416, 6.065, 10.262], [-0.112, 9.964, 11.919], [10.52, 7.426, 9.462], [9.353, 10.113, 10.629], [0.211, 8.801, 13.023], [9.609, 7.579, 12.897], [7.291, 6.694, 8.678], [4.309, 4.074, 6.974], [0.049, 2.959, 12.945], [5.951, 0.383, 14.735], [3.362, 9.729, 8.484], [4.557, 2.524, 7.286], [8.149, 4.062, 5.676], [8.451, 0.153, 7.55], [8.473, 1.536, 8.418], [9.603, 8.702, 9.855], [3.797, 0.062, 9.804], [7.405, 5.312, 7.83], [1.529, 8.247, 9.528], [3.285, 7.091, 8.05], [7.002, 2.208, 8.488], [9.685, 7.836, 5.634], [7.199, 0.958, 12.065], [9.043, 3.314, 13.259], [8.18, 6.556, 10.004], [4.185, 3.405, 10.64], [8.821, 4.937, 12.626], [8.754, 6.352, 13.59], [4.077, 2.687, 13.792], [9.381, 0.968, 9.703], [5.141, 0.477, 17.344], [4.376, 4.826, 8.409], [2.798, 2.678, 10.969], [7.206, 6.627, 13.833], [2.843, 2.449, 12.643], [0.501, 4.479, 9.718], [0.984, 4.418, 8.165], [2.753, 1.25, 10.213], [6.01, 1.742, 11.314], [9.368, 2.627, 7.658], [8.168, 2.198, 12.494], [7.318, 6.586, 5.504], [1.026, 5.926, 5.908], [5.529, 4.662, 6.048], [0.595, 9.121, 19.172], [3.644, 5.488, 21.615], [6.132, 0.242, 23.374], [3.644, 8.988, 21.617], [2.187, 1.996, 19.72], [6.174, 5.489, 21.417], [0.927, 5.484, 21.438], [0.998, 2.167, 18.161], [6.131, 3.74, 23.371], [3.332, 0.235, 23.435], [9.679, 0.751, 16.813], [8.571, 7.236, 23.437], [0.886, 3.735, 23.394], [6.132, 7.245, 23.367], [8.901, 1.982, 21.623], [3.802, 8.804, 17.749], [5.284, 8.922, 19.224], [6.067, 7.566, 15.233], [5.516, 9.445, 15.254], [9.981, 3.736, 19.775], [1.943, 5.338, 13.027], [6.173, 8.996, 21.413], [2.183, 5.486, 23.018], [-0.097, 7.306, 19.835], [0.601, 5.492, 19.238], [10.08, 7.727, 16.325], [10.019, 0.233, 21.918], [5.695, 2.016, 18.697], [7.424, 8.987, 23.002], [4.731, 7.076, 19.79], [0.928, 8.987, 21.437], [2.31, 0.936, 16.14], [0.753, 3.479, 15.401], [2.183, 1.984, 23.017], [4.695, 1.379, 14.485], [10.016, 3.733, 21.92], [6.945, 8.934, 18.4], [7.424, 5.486, 23.004], [2.183, 8.986, 23.018], [8.901, 8.984, 21.621], [9.481, 8.877, 17.914], [10.144, 0.312, 19.759], [6.176, 1.985, 21.415], [9.536, 2.035, 18.706], [1.215, 9.036, 17.116], [4.872, 0.313, 19.817], [7.424, 1.983, 23.004], [3.331, 7.236, 23.434], [4.762, 3.738, 21.898], [3.306, 7.009, 16.819], [3.872, 5.276, 19.267], [0.928, 1.98, 21.435], [3.647, 1.987, 21.619], [7.972, -0.502, 17.148], [2.369, 3.254, 16.793], [2.273, 6.628, 18.679], [4.762, 7.24, 21.896], [4.764, 0.238, 21.898], [2.278, 4.072, 19.691], [0.887, 7.237, 23.395], [8.57, 3.733, 23.435], [8.502, 3.535, 14.768], [10.017, 7.236, 21.92], [4.96, 3.668, 19.756], [2.27, 0.004, 19.151], [8.099, 8.408, 15.808], [0.888, 0.237, 23.395], [8.574, 0.232, 23.436], [9.827, 6.146, 17.481], [8.901, 5.485, 21.625], [3.33, 3.737, 23.433], [7.19, 0.958, 15.646], [5.237, 3.528, 13.045], [6.092, 3.142, 17.122], [2.84, 7.988, 11.084], [10.006, 4.586, 16.299], [8.938, 3.409, 17.239], [8.272, 4.9, 10.75], [0.701, 0.047, 16.081], [5.372, 6.881, 16.879], [4.011, 7.158, 14.732], [3.382, 0.143, 17.517], [6.58, 4.379, 10.872], [9.579, 6.029, 14.957], [7.534, 2.738, 16.162], [3.576, 4.925, 17.275], [3.205, 3.482, 14.876], [3.539, 2.126, 18.166], [7.642, 1.262, 18.491], [1.492, 3.756, 13.703], [6.63, 0.137, 13.302], [2.37, 6.753, 13.993], [1.558, 6.911, 15.656]]}, "run_times": ["melt and quench of 2 cells with the learned potential PET-MAD, 64 runs (165 atoms): 2,139 to 5,651 s each on 4 vCPUs (AMD EPYC, Intel Xeon).", "r²SCAN relaxation, 128 runs (165 atoms): 107 to 778 s each on 16 vCPUs (AMD EPYC, Intel Xeon).", "HSE06 single point, 4 runs (165 atoms): 545 to 797 s each on 16 vCPUs (AMD EPYC)."]}